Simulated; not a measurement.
{"formula": "Cs3Rb3CdBr8", "space_group": "R-3m", "property": "band gap", "method": {"name": "HSE06, without phonons or spin–orbit coupling, but for the values that name the coupling", "program": "dft"}, "notes": ["The change that spin–orbit coupling makes to the gap is from HSE06 made self-consistent with it.", "Coordinates of k are in the reciprocal axes of the conventional cell."], "values": {"band_gap_eV": 4.56, "gap_type": "indirect", "valence_top_at": "zone-boundary point k = (0, 0, 1.5)", "conduction_bottom_at": "Γ", "least_direct_gap_eV": 4.6, "least_direct_gap_at": "Γ", "band_gap_with_spin_orbit_eV": 4.44, "valence_top_with_spin_orbit_at": "zone-boundary point k = (0, 0.5, 1)", "least_direct_gap_with_spin_orbit_eV": 4.53}, "structure": {"cell": {"a": 9.635, "c": 24.693}, "sites": [["Cs", "9d", 0.5, 0, 0.5], ["Rb", "9e", 0.5, 0, 0], ["Cd", "3a", 0, 0, 0], ["Br", "6c", 0, 0, 0.2556], ["Br", "18h", 0.1391, 0.8609, 0.0654]], "relaxed_in": "r²SCAN+rVV10", "starting_structure": "a calculated one from the Alexandria database"}, "ground_state": {"method": "r²SCAN+rVV10", "program": "dft", "energy_above_hull_meV_per_atom": 54, "band_gap_eV": 3.89, "magnetic_order": "none"}, "notes_on_the_results": {"on_the_method": {"known_error": "In our tests on ten ionic halides to which it gave 4 to 6 eV, HSE06 was 1.1 to 2.6 eV narrower than the measured band gap."}}, "run_times": {"this_property": ["HSE06 single point with band energies, 2 runs (15 atoms): 21 s (2×2×2 k-mesh, bands at 1 k-point) and 31 s (9 k-points, bands at 4 k-points) on 16 vCPUs (Intel Xeon).", "r²SCAN+SOC single point with band energies (15 atoms, 2×2×2 k-mesh, with a search for the band edges over many further k-points): 18 s on 16 vCPUs (AMD EPYC).", "HSE06+SOC single point with band energies (15 atoms, 9 k-points, bands at 2 k-points): 2.2 min on 32 vCPUs (Intel Xeon).", "r²SCAN single point, 2 runs (15 atoms): 12 s (16 k-points) and 25 s (4×4×4 k-mesh) on 4 vCPUs (Intel Xeon).", "r²SCAN single point with band energies, 2 runs (15 atoms, 16 k-points): 11 s (bands at 22 k-points) and 12 s (bands at 26 k-points) on 16 vCPUs (Intel Xeon).", "Together these used 98 vCPU-minutes."]}}